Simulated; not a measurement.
{"formula": "Co2Sn13", "space_group": "P-1", "property": "orbital make-up of the electronic states", "method": {"name": "r²SCAN, with Löwdin's projections of the states", "program": "our DFT code", "known_error": "In our tests on 61 crystals, our DFT code and VASP agreed within 0.05 eV on a centre and 1 point on a share nine times in ten, but another choice of orbitals often changes a share by 10 to 60% of itself, and typically moves a centre by 0.1 eV, or by 0.3 for an early metal's d and 0.7 for a metal's p."}, "notes": ["Our DFT code projects the states on free atoms' orbitals, made orthogonal by Löwdin's method, and our own script averages over energy, so counts and shares are approximate.", "A shell's centre is the mean energy of the middle 80% of its filled states, over all its element's atoms, and its marks are the means around their 10% and 90% points. Its count includes its share of the bonds, so a formally empty shell has one too.", "Energies are from the Fermi level, and states are counted down to −12 eV, or −17 for Sn 5s and Sn 5p. A shell may have gaps between its marks, so its centre is a mean and needn't be a level. Weight in a distant band can pull a mark far out, and the centre too.", "Densities of states are of both spins, and are converged to about 5%, except beside narrow peaks and in dips. Those at the Fermi level are averaged over about 0.1 eV, so beside a steep edge they take in its tail.", "The rest of the states lies in shells that aren't named, such as most elements' outer s, or in no orbital, as between the atoms. Most metals' empty p shells aren't projected on, so their neighbours' counts and shares take in part of that weight.", "These states are calculated without spin–orbit coupling, which would split Sn 5p.", "The remaining notes are on the crystal's structure and ground state.", "r²SCAN puts the magnetic metals Cr, Fe and Co too low in energy beside many of their compounds, so one that has been made can seem unstable, most of all where that element is among its competing phases. r²SCAN puts grey tin, the reference for Sn, about 0.1 eV per atom too far below white tin, the metal (against the real difference in Mehl et al., arXiv:2010.07168). So a metal's formation energy can be about 0.1 eV too high for each Sn atom, as our fit to measured intermetallics also finds, with a wide scatter. That changes its energy above the hull only where elemental Sn is a competing phase."], "values": {"filled_shells": {"Co 3d": {"electrons_per_atom": 8.1, "centre_eV": -1.79, "lower_mark_eV": -3.2, "upper_mark_eV": -0.8}, "Sn 5s": {"electrons_per_atom": 1.5, "centre_eV": -7.12, "lower_mark_eV": -10.0, "upper_mark_eV": -2.7}, "Sn 5p": {"electrons_per_atom": 2.5, "centre_eV": -3.2, "lower_mark_eV": -8.1, "upper_mark_eV": -0.8}}, "states_at_the_fermi_level_per_eV_per_atom": 0.35, "mean_states_per_eV_per_atom_in_ranges_from_the_fermi_level": {"−1.5 to 0 eV": 0.64, "−0.3 to 0 eV": 0.36, "0 to 0.3 eV": 0.4, "0 to 1.5 eV": 0.48}, "shares_at_the_fermi_level_percent": {"Sn 5p": 62, "Co 3d": 20, "Sn 5s": 15, "the rest": 3}, "states_at_the_fermi_level_per_eV_per_atom_of_its_element": {"Co 3d": 0.54, "Sn 5s": 0.06, "Sn 5p": 0.25}}, "structure": {"cell": {"a": 6.883, "b": 6.913, "c": 8.971, "alpha": 65.85, "beta": 87.51, "gamma": 85}, "sites": [["Co", "2i", 0.1004, 0.9613, 0.2639], ["Sn", "1a", 0, 0, 0], ["Sn", "2i", 0.0368, 0.3585, 0.1706], ["Sn", "2i", 0.2279, 0.2417, 0.6628], ["Sn", "2i", 0.2247, 0.9144, 0.5419], ["Sn", "2i", 0.2295, 0.5802, 0.3318], ["Sn", "2i", 0.4051, 0.5125, 0.8179], ["Sn", "2i", 0.4365, 0.0729, 0.1366]], "relaxed_in": "r²SCAN", "starting_structure": "a calculated one from the Alexandria database"}, "ground_state": {"method": "r²SCAN", "program": "our DFT code", "energy_above_hull_meV_per_atom": 126, "magnetic_order": "none"}, "notes_on_the_results": {"notes": ["Within 1.5 eV of the Fermi level the density of states, per eV and atom and averaged over about 0.1 eV, is highest (1.01) at the lower end of that range. Within 1.5 eV of the Fermi level it is lowest (0.34) at −0.10 eV."]}, "run_times": {"this_property": ["Our DFT code, r²SCAN single point with density of states (15 atoms, 150 k-points, 800-point k-mesh for the density of states): 2.4 min on 16 vCPUs (AMD EPYC)."]}}